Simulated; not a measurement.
{"fragment": "SiCl", "formula": "SiCl", "face": "NiSi(010)", "about": "Part of a network of reactions for the thermal atomic layer deposition of NiSi on itself. The slab was cut from the crystal at rev-vdW-DF2's lattice (a = 5.156, b = 3.364, c = 5.600 Å), and is 6.7 Å thick, with its lowest 40% of atoms held and Ni and Si outermost. In rev-vdW-DF2 its surface energy is 16% above that of the lowest face that was tried, (111), at chemical potentials midway between those of the film's equilibria with its two neighbouring solids. In rev-vdW-DF2's tests of this slab with Cl, CO and an adatom, a finer k-mesh than the energies' moved an energy of adsorption by up to 0.01 eV (0.9%), a wider cell (where the site was the same) by 0.05 eV (3.9%), and more held layers by 0.03 eV (2.3%), where the percentages are of those energies' mean size. Large adsorbates in the wide cell also shift the top atoms sideways, by up to 0.5 Å, which those tests don't cover. ", "method": "Plane-wave PAW DFT. rev-vdW-DF2 made the structures and vibrations, from starts that learned potentials proposed, and r²SCAN+rVV10, optB88-vdW and RPBE are single points on those structures. optB88-vdW is close kin to rev-vdW-DF2, so their agreement shows little, and RPBE has no dispersion, so it binds large fragments too weakly. A star marks what is adsorbed. Each fragment is alone in its cell on a clean face, where a film that grows is crowded and rough. Energies are electronic, with no zero-point energy unless they say so. The slab is Ni40Si40, with its lowest 32 atoms held, in a cell of 1.16 nm² by 22.5 Å, with a dipole correction. Its k-mesh is 2×2 shifted for structures and 3×3 shifted for energies, which are extrapolated from a Gaussian smearing of 0.2 eV. Each energy had a search for lower electronic states. rev-vdW-DF2's also tested for a magnet, and the other methods have spin only where it found one. Free molecules and solids were relaxed in rev-vdW-DF2 too, in cells and meshes of their own, and each method has one cutoff for them and the slab. Atoms count as bonded within 1.22 times the sum of their covalent radii plus 0.1 Å, and hollows of different stacking aren't told apart. Wavenumbers are with the slab held still, so by the reduced mass the stretch of a bond to one of its atoms is too low, by up to about half where that atom is much the lighter.", "search": "The learned potential PET-MAD relaxed 40 starts, which were made by docking it at random sites. It then tried 16 changes to the lowest. Another learned potential relaxed 48 more starts. DFT relaxed 3 of the proposed structures.", "known_errors": ["Against 9 binding energies of H, O and small molecules on Ru, Rh and Ir, derived from measurements, the mean absolute error was 0.33 eV (29% of the mean size) in rev-vdW-DF2, 0.49 (43%) in r²SCAN+rVV10, 0.33 (29%) in optB88-vdW and 0.29 (25%) in RPBE. In rev-vdW-DF2, all of them were too strong. RPBE's error is mostly that of NH₃ and two alkanes, which it binds too weakly or not at all. In rev-vdW-DF2, 7 differences between them of over 0.2 eV (0.61 on average) were 25% off, and 100% had the right sign. So rev-vdW-DF2 missed our pass mark (0.2 eV and 25%, with differences under 50% off and 85% right in sign). Trends between faces are barely tested. No measured case had a halogen, a precursor or a large ligand, or was on Mo or a compound.", "A random 75 early fragments were searched again, about three times as hard and from another seed. In rev-vdW-DF2 that found a state over 0.1 eV lower (3% of a mean formation energy) in 6 of them, by at most 0.8 eV. The larger ones among them had had about 50 to 65 starts on PET-MAD, where later ones have 112."], "first_starts_that_became_something_else_on_PET-MAD": {"Cl* + Si*": 8}, "formation_energy_eV": {"reaction": "SiH4(g) + HCl(g) → SiCl* + 2.5 H2(g)", "rev-vdW-DF2": -1.85, "r²SCAN+rVV10": -1.92, "optB88-vdW": -1.78, "RPBE": -1.42, "range": "0.50 eV, 29% of their mean size (0.14 eV without RPBE)", "signs": "agree"}, "in_rev-vdW-DF2": {"bonded": "Si to 2 Ni and 2 Si", "bonds_to_the_slab_Å": {"Si1–Ni(s)": [2.28, 2.55], "Si1–Si(s)": [2.4, 2.48]}, "own_bonds_Å": {"Si1–Cl2": 2.08}, "bader_charge_e": 0.1, "bader_charges_e": {"Si1": 0.83, "Cl2": -0.73}, "work_function_eV": {"clean": 5.01, "with_it": 5.17}, "d_band_centre_of_the_bonded_atoms_when_clean_eV": -1.77, "largest_move_of_a_slab_atom_Å": 0.2, "wavenumbers_cm-1": "58 65 166 203 276 520", "poses_and_their_eV_above_it_on_the_structures_mesh": [["Si to 2 Ni and 2 Si", 0.0], ["Si to 1 Ni and 2 Si", 0.22], ["Si to 2 Ni and 1 Si", 0.41]], "structure_Å": "Si1 0.00 0.00 1.25; Cl2 0.13 0.00 3.32; Si(s) -0.20 2.16 0.05; Si(s) -2.06 -0.37 0.07; Ni(s) 1.35 -1.34 -0.01; Ni(s) 1.92 1.14 0.02"}, "run_times": ["a search for a fragment's poses with the learned potential PET-MAD (82 atoms): 186 s on 16 vCPUs (AMD EPYC).", "relaxations with a learned potential, and not DFT (82 atoms): 7 s on one shared H100.", "rev-vdW-DF2 relaxation of a slab, 4 runs (80 to 82 atoms): 40 to 179 s each on 16 vCPUs (AMD EPYC, Intel Xeon).", "rev-vdW-DF2 single point on a slab, with a search for lower electronic states, 3 runs (80 to 82 atoms): 25 to 302 s each on 16 vCPUs (AMD EPYC, Intel Xeon).", "r²SCAN+rVV10 single point on a slab, with a search for lower electronic states, 2 runs (80 to 82 atoms): 197 to 243 s each on 16 vCPUs (Intel Xeon).", "optB88-vdW single point on a slab, with a search for lower electronic states, 2 runs (80 to 82 atoms): 48 to 78 s each on 16 vCPUs (Intel Xeon).", "RPBE single point on a slab, with a search for lower electronic states, 2 runs (80 to 82 atoms): 28 to 55 s each on 16 vCPUs (AMD EPYC, Intel Xeon).", "rev-vdW-DF2 force constants of an adsorbate by finite differences in the DFT code (82 atoms): 490 s on 16 vCPUs (Intel Xeon)."]}